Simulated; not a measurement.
{"formula": "C17H12BrNO", "space_group": "P-1", "property": "relaxed structure and formation energy", "method": {"name": "r²SCAN+rVV10", "program": "dft", "known_error": "On molecular and organic crystals with hydrogen in our tests, none with a Hubbard U, it put 14 formation energies 0.1 eV per atom below their measured enthalpies, and made volumes 5% too small, on average. Its competing phases and elements may have used any of our builds. Put on one zero, their energies agreed within 0.13 meV per atom in nine of ten, but about one magnetic run in fifty ended in another state."}, "notes": ["The hull is built from a list of measured and predicted phases of these elements, in the same method. Most of those were relaxed by a learned potential and then loosely by DFT, which in a few left the potential's cell as it was.", "The formation energy leaves out zero-point energy, which matters with so much hydrogen, and in our tests those of compounds rich in N–H bonds lay 0.06 to 0.19 eV per atom below their measured enthalpies.", "The cohesive energy is relative to free atoms, and not to free molecules.", "An organic compound can lie far above the hull and still keep, since its bonds change only over high barriers.", "The groups are judged by their atoms' distances, and leave out bonds to metals.", "A label such as C1 counts that element's sites, in the structure's order.", "The formation energy is relative to graphite, H₂ molecules, O₂ molecules, N₂ molecules and solid Br₂.", "Our list of phases has no other structure of this formula, so none was compared.", "In a crystal of molecules, the gap in r²SCAN+rVV10 was typically 35 to 45% narrower than by G₀W₀ in our tests."], "structure": {"cell": {"a": 5.576, "b": 7.186, "c": 16.148, "alpha": 89.86, "beta": 84.26, "gamma": 84.45}, "sites": [["C", "2i", -0.001, 0.201, 0.2256], ["C", "2i", 0.0234, 0.8077, 0.8605], ["C", "2i", 0.0525, 0.2222, 0.3964], ["C", "2i", 0.1142, 0.2442, 0.9923], ["C", "2i", 0.1464, 0.8583, 0.6314], ["C", "2i", 0.1494, 0.2565, 0.0822], ["C", "2i", 0.1728, 0.8683, 0.7148], ["C", "2i", 0.1699, 0.321, 0.8059], ["C", "2i", 0.2014, 0.281, 0.2536], ["C", "2i", 0.223, 0.2904, 0.34], ["C", "2i", 0.2177, 0.3343, 0.72], ["C", "2i", 0.3508, 0.335, 0.1103], ["C", "2i", 0.3515, 0.244, 0.8529], ["C", "2i", 0.3739, 0.3483, 0.1937], ["C", "2i", 0.3743, 0.8087, 0.2724], ["C", "2i", 0.4218, 0.821, 0.1868], ["C", "2i", 0.4442, 0.2696, 0.6819], ["H", "2i", -0.0055, 0.373, 0.8359], ["H", "2i", 0.0705, 0.2299, 0.4625], ["H", "2i", 0.0789, 0.3966, 0.6834], ["H", "2i", 0.1769, 0.868, 0.8822], ["H", "2i", 0.1988, 0.8606, 0.3027], ["H", "2i", 0.2784, 0.914, 0.5865], ["H", "2i", 0.3256, 0.9295, 0.7363], ["H", "2i", 0.2803, 0.8783, 0.1499], ["H", "2i", 0.3764, 0.3524, 0.3608], ["H", "2i", 0.4858, 0.3901, 0.0663], ["H", "2i", 0.4824, 0.2215, 0.9665], ["H", "2i", 0.526, 0.4112, 0.2148], ["O", "2i", 0.087, 0.7602, 0.0324], ["N", "2i", 0.3242, 0.2377, 0.9401], ["Br", "2i", 0.5085, 0.2882, 0.5645]], "relaxed_in": "r²SCAN+rVV10", "before_relaxation": {"source": "a measured one from the Crystallography Open Database", "space_group": "P-1", "cell": {"a": 5.579, "b": 7.683, "c": 16.223, "alpha": 89.07, "beta": 83.89, "gamma": 84.51}, "sites": [["C", "2i", 0.0043, 0.1923, 0.2271], ["C", "2i", 0.0153, 0.8136, 0.8589], ["C", "2i", 0.0456, 0.2133, 0.3963], ["C", "2i", 0.1197, 0.2463, 0.9944], ["C", "2i", 0.1442, 0.8685, 0.6311], ["C", "2i", 0.1533, 0.2547, 0.0846], ["C", "2i", 0.1644, 0.878, 0.7136], ["C", "2i", 0.1764, 0.3294, 0.8088], ["C", "2i", 0.1984, 0.2749, 0.2551], ["C", "2i", 0.2141, 0.2829, 0.3411], ["C", "2i", 0.2194, 0.3412, 0.7238], ["C", "2i", 0.3457, 0.3356, 0.113], ["C", "2i", 0.3538, 0.25, 0.8542], ["C", "2i", 0.3675, 0.3456, 0.1958], ["C", "2i", 0.3825, 0.8026, 0.2716], ["C", "2i", 0.4263, 0.8159, 0.1859], ["C", "2i", 0.4396, 0.2768, 0.6843], ["H", "2i", 0.0286, 0.3746, 0.8357], ["H", "2i", 0.0577, 0.2205, 0.4528], ["H", "2i", 0.0995, 0.3926, 0.6931], ["H", "2i", 0.144, 0.8644, 0.8777], ["H", "2i", 0.2346, 0.8469, 0.2988], ["H", "2i", 0.2566, 0.9162, 0.593], ["H", "2i", 0.2919, 0.932, 0.7313], ["H", "2i", 0.3072, 0.8694, 0.1555], ["H", "2i", 0.34, 0.336, 0.3605], ["H", "2i", 0.4589, 0.3827, 0.0749], ["H", "2i", 0.4616, 0.2338, 0.9651], ["H", "2i", 0.4952, 0.3996, 0.2134], ["O", "2i", 0.0801, 0.758, 0.0305], ["N", "2i", 0.3291, 0.2422, 0.942], ["Br", "2i", 0.4995, 0.2969, 0.5672]]}}, "values": {"formation_energy_eV_per_atom": -0.061, "energy_above_hull_meV_per_atom": 212, "cohesive_energy_eV_per_atom": 5.32, "band_gap_eV": 2.85, "gap_is_direct": false, "least_direct_gap_eV": 2.86, "density_g_per_cm3": 1.69, "volume_Å3_per_atom": 10.01, "magnetic_order": "none", "covalent_groups_of_non_metals_per_formula_unit": {"C17H12BrNO": 1}, "dimensions_of_bonding": 0, "is_polar": false, "nearest_neighbours_Å": {"H–N": 1.01, "C–H": 1.08, "C–O": 1.23, "C–C": 1.37, "C–Br": 1.9}, "neighbours": {"C1, C6 and C9": "3 C at 1.38 to 1.49 Å", "C2, C3, C5, C7, C8, C10, C11, C12, C14, C15 and C16": "1 H at 1.08 to 1.09 Å and 2 C at 1.37 to 1.42 Å (C–C–C 119 to 121°)", "C4": "1 O at 1.23 Å, 1 N at 1.37 Å and 1 C at 1.49 Å", "C13": "2 C at 1.40 Å and 1 N at 1.40 Å", "C17": "2 C at 1.39 Å (121° apart) and 1 Br at 1.90 Å", "H1, H2, H3, H4, H5, H6, H7, H8, H9, H10 and H12": "1 C at 1.08 to 1.09 Å", "H11": "1 N at 1.01 Å, facing 1 O at 2.42 Å (N–H···O 154°)", "O": "1 C at 1.23 Å", "N": "1 H at 1.01 Å and 2 C at 1.37 and 1.40 Å (C–N–C 128°)", "Br": "1 C at 1.90 Å"}, "lowest_mixture_of_other_formulas": [{"formula": "C", "share_of_atoms": 0.484}, {"formula": "CH4", "space_group": "I-43m", "share_of_atoms": 0.234, "formation_energy_eV_per_atom": -0.258, "structure_is_from": "the Materials Project"}, {"formula": "NH4Br", "space_group": "P-43m", "share_of_atoms": 0.188, "formation_energy_eV_per_atom": -0.6, "structure_is_from": "the Materials Project"}, {"formula": "H2O", "space_group": "R-3", "share_of_atoms": 0.094, "formation_energy_eV_per_atom": -1.067, "structure_is_from": "the Materials Project"}], "energy_above_that_mixture_meV_per_atom": 212}, "measured": ["Measured at 298 K: a = 5.579 Å, b = 7.683 Å, c = 16.223 Å, α = 89.07°, β = 83.89° and γ = 84.51° (Khavasi et al., CrystEngComm, 2014; COD 7213893). The relaxed volume is 6.9% smaller. In the measured cell, the relaxed fractional coordinates put every atom but H within 0.10 Å of its measured place, and every H within 0.25 Å. A measured place of H is often rough, above all where it was found with X-rays, which hardly see H and put it too near the atom that it is bonded to."], "notes_on_the_results": {"notes": ["DFT reaches this structure both by itself and after a learned potential has taken the relaxation's first steps. No distortion of lower symmetry was looked for, except any that an order of spins or orbitals brings, so the crystal may be unstable against one.", "Its volume ends 7% smaller and its cell's b ends 6% shorter than in the measured structure from which it began. The calculation leaves out thermal and zero-point expansion.", "The strongest bonds, judged by their lengths, form separate C₁₇H₁₂ONBr groups, and the shortest contact between those is H–O at 2.42 Å. Between atoms other than H it is C–C at 3.31 Å.", "No moments survive from a start with parallel spins.", "The band gap is indirect, from the zone-boundary point k = (0.5, 0, 0.5) to a point near k = (0.44, 0.02, −0.25). At their nearest, the two edges' k-points lie 0.13 Å⁻¹ apart. The least direct gap lies at a point near k = (0.47, 0.02, −0.36). Here k is in the reciprocal axes of the conventional cell."]}, "run_times": {"relaxation_and_ground_state": ["The learned potential PET-MAD, first guess at the structure, which DFT may not use (64 atoms): 61 s on 4 vCPUs (AMD EPYC).", "r²SCAN+rVV10 single point, 2 runs (64 atoms, spin-polarised): 14 s (16 k-points) and 49 s (18 k-points) on 16 vCPUs.", "r²SCAN+rVV10 relaxation, 5 runs (64 atoms): from 11 s (12 k-points, 2 steps) to 38 s (18 k-points, 12 steps) on 16 vCPUs (AMD EPYC), summing to 1.9 min.", "r²SCAN+rVV10 single point with band energies, 3 runs (64 atoms, 16 k-points): from 15 s (bands at 24 k-points) to 23 s (bands at 67 k-points) on 16 vCPUs (AMD EPYC), summing to 56 s.", "Together these used 65 vCPU-minutes."]}}